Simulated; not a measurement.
{"formula": "Ti5CrRh4", "space_group": "P4/mmm", "property": "magnetic ground state among collinear orders", "method": {"name": "r²SCAN", "program": "dft", "known_error": "On metals of V to Ni other than oxides and halides in our tests, it told rightly whether a magnet has a net moment or is an antiferromagnet in 82 of 96, made strong magnets' net moments 14% too large on average, and gave moments to 13 of 22 that have no magnetic order. Its competing phases and elements may have used any of our builds. Put on one zero, their energies agreed within 0.13 meV per atom in nine of ten, but about one magnetic run in fifty ended in another state."}, "notes": ["The moments are spins alone, and a site's is that within a sphere whose radius is about 0.4 of its atom's shortest bond.", "A label such as Ti3 counts that element's sites, in the structure's order.", "r²SCAN puts the magnetic metals Cr, Fe and Co too low in energy beside many of their compounds, so one that has been made can seem unstable, most of all where that element is among its competing phases.", "Plain r²SCAN's moments in the antiferromagnetic metals that we tested were about right where the measured ones are large, but 1 to 2 μB too high where those are about 2 μB or less. Plain r²SCAN also gives moments, small or large, to many metals that have no magnetic order."], "caution": "Some of these results are doubtful; see the notes after them.", "structure": {"cell": {"a": 3.094, "c": 15.201}, "sites": [["Ti", "1a", 0, 0, 0], ["Ti", "2g", 0, 0, 0.201], ["Ti", "2g", 0, 0, 0.4053], ["Cr", "1d", 0.5, 0.5, 0.5], ["Rh", "2h", 0.5, 0.5, 0.1004], ["Rh", "2h", 0.5, 0.5, 0.2979]], "relaxed_in": "r²SCAN", "starting_structure": "a calculated one from the Alexandria database"}, "values": {"magnetic_order": "antiferromagnetic", "kind_of_order_is_decided_in_this_method": false, "net_moment_μB_per_formula_unit": 0.0, "site_moments_μB": {"Ti3": [0.32, -0.32], "Cr": [1.21, -1.21]}, "list_of_orders": [{"order": "the ground state's order (spins opposed in none of the Cr–Cr pairs at 3.09 Å, none at 4.38 Å and all at 15.20 Å)", "energy_meV_per_magnetic_atom": -1.5}, {"order": "spins opposed in none of the Cr–Cr pairs at 3.09 Å, none at 4.38 Å and half at 15.20 Å", "energy_meV_per_magnetic_atom": -0.5}, {"order": "parallel spins", "energy_meV_per_magnetic_atom": 0}, {"order": "spins opposed in 1/4 of the Cr–Cr pairs at 3.09 Å, half at 4.38 Å and none at 15.20 Å (0.8 μB on Cr)", "energy_meV_per_magnetic_atom": 49}]}, "ground_state": {"method": "r²SCAN", "program": "dft", "energy_above_hull_meV_per_atom": 35}, "notes_on_the_results": {"notes": ["By their coarse meshes of k-points, the list's energies can be several meV off.", "The magnetic order is undecided, since the lowest states are too close to rank with confidence. One of them has a net moment of 0.4 μB per formula unit, and the values are for another. Spins are parallel out to 13.84 Å, and opposed in all of the Cr–Cr pairs at 15.20 Å and in none at 15.47 Å. The spins form alternating (001) layers, 15.2 Å apart.", "This is the lowest state found from 15 collinear starts. The list's distances and energies, per Cr, are from rougher runs with fewer k-points, on the structure relaxed from parallel spins. With the full k-points, and relaxed only where that promised a gain, this state lies 0.6 meV per Cr below parallel spins. Relaxing this order promised next to no gain, so its structure is the one to which the parallel start relaxed. The list leaves out further states, from +63 up."]}}